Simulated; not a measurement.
{"property": "capture of carriers at a defect's level", "host": "monoclinic HfO₂", "formula": "HfO2", "space_group": "P2_1/c", "defect": "Zr on a site of Hf next to a vacancy of Hf", "symbol": "Zr_Hf–v_Hf", "level": "(-1/-2)", "method": "Every value is calculated by DFT, and not measured, in our plane-wave PAW DFT code. Each is under its method's name: the screened hybrid HSE06; DD-r²SCAN, which is r²SCAN with a share of 1/ε∞ = 0.22 of unscreened exact exchange; the middle-range hybrid HISS; or plain r²SCAN, whose gap is too narrow. The cell has 144 sites, on r²SCAN's lattice, with one mean-value k-point and smooth cutoffs centred on 510 eV (HSE06 and HISS) and 540 eV (DD-r²SCAN and r²SCAN). Each charge's start came from a search of many sites, shapes and spins in r²SCAN and HSE06, on an earlier build. HSE06 relaxed those starts. To find two states that a downhill path joins, one charge's structure is then given the other charge and relaxed. Each method relaxed both states at those spins, and followed each along the line through the minima, with closed shells kept unpolarised. Lower electronic states were searched for at both minima's structures, and not at the other points. The points take a looser SCF tolerance than the default, which moved a test's energy by under 0.2 meV. Where the carrier leaves its orbital on the defect, the difference of the two curves is extended as a straight line. Levels have Kumagai and Oba's correction (Phys. Rev. B 89, 195205), and count from that method's own band edges. The ions beyond the cell are added, as a second vibration that a point charge displaces, to the relaxation energies, Huang–Rhys factors, light, barriers and cross-sections. Cross-sections follow Alkauskas, Yan and Van de Walle (Phys. Rev. B 90, 075202), on each method's anharmonic curves. All take HSE06's electron–phonon coupling with the bands within 26 meV of the edge, uncorrected for the cell's charge, and a point charge's Sommerfeld factor at HSE06's harmonic mean mass. That analysis is by our own code. There is no spin–orbit coupling, dispersion term, vibrational entropy or narrowing of the gap by vibrations.", "lab_check": {"result": "This kind missed most of the marks that were set before it was compared with measurements. Only its levels passed. The figures are HSE06's, mostly for Si, Ge and GaN, and no gate oxide or silicon nitride was checked.", "levels": "Passed in HSE06 and DD-r²SCAN, and missed in the other two. 55 of 57 were found, and missed by 0.13 eV on average (10% of the gap), and by up to 0.67. DD-r²SCAN's missed by 0.13, HISS's by 0.18 and r²SCAN's by 0.28. Differences within a host missed by 0.14 eV, which is 90% of their mean size, though those over 0.2 eV had the right sign in 93% of pairs. The only three in oxides (Ga₂O₃ and ZnO) were all about 0.4 eV too shallow (34 to 71% of their depth). HSE06's gaps of GaN and AlN are 8% too narrow, and the other hybrids' 5 to 16% too wide. Oxides' gaps may be further off.", "relaxation_energies": "Missed. 20 were too large by 0.17 eV on average (53% of the measured mean), as an offset and not a factor, and the other hybrids' were larger still. In GaN about 0.07 eV of that comes from how the measured ones are defined. Changes within a host were good to 28%, and those over 0.1 eV had the right sign in 96% of pairs. Ten phonon energies were 37% too low, largely as they leave out the ions beyond the cell.", "light": "Missed. All 16 energies were too low, by 0.45 eV on average (17%; DD-r²SCAN's missed by 12% and HISS's by 11%) and by up to 1.3 in ZnO, though changes over 0.2 eV within a host all had the right sign. Ten widths in GaN were within 11% on average, but their order was unreliable.", "cross_sections": "Missed badly. 30 of 44 got a value. The 16 that release under three times their relaxation energy were off by a median factor of 10, and by up to 10⁵. The other 14 were off by a median factor of about 6,000, and by up to 10¹⁰ or more, nearly all too low, as were all 7 at attractive centres.", "barriers": "Missed. The cross-sections' own had a value for only 11, which missed by 0.02 eV on average, or as much as their size. Of the 16 classical barriers on the curves, 8 were under 0.1 eV, and the rest were 0.12 to 2.3 eV. So a high barrier or a small cross-section here doesn't show that the real capture is slow."}, "known_error": "A random sample, of 69 levels of 25 defects, was repeated in HSE06 in a cell about twice as large, at one k-point. In gaps over 2 eV the levels moved by 0.3% of the gap on average, the relaxation energies by 1.5% of their mean and the barriers by 5% of theirs. In narrower gaps those were 1.3%, 7% and 27%, the last mostly in a few cases. Cross-sections typically moved under twofold, but at worst by over 10⁵ (in Ge). By the later, fuller set of those repeats, about one in nine distances between the minima, and one in seven Huang–Rhys factors, moved by 10% or more. Searching 26 crossings in all coordinates changed their barriers by about 20% of their mean, and lowered 5 by over 0.1 eV. In a small cell, VASP's HSE06 repeated 172 sums of the two relaxation energies to 0.3% of their mean in the wider gaps, and to 0.5% in the narrower. In one more it ended in another electronic state, and was 55% higher. A barrier that rests on an extended curve is rough. Searching 61 defects again, with three times the random moves, found a lower state at 7 of their 183 stable charges (4%).", "definitions": "Q is the mass-weighted distance along the straight line from the higher charge's minimum (x = 0) to the lower's (x = 1). A charge's relaxation energy is its energy at the other's structure above its own minimum. Its phonon energy is from the cell's curvature along Q about that minimum, and its Huang–Rhys factor counts the phonons in its relaxation. A barrier on the curves is the least classical energy at which the two states meet, with the carrier at its band's edge. Tunnelling or a crossing off the line can make a real activation energy far lower, and a repulsive centre's field adds to it. Marcus's is (released − λ)²/4λ, for the mean relaxation energy λ, where the two are within twofold. A capture is inverted if it releases more than the final charge's relaxation energy. Light's energies are vertical ones, between the level and that band's edge. They're given where they lie in the gap and both charges keep the carrier on the defect, and don't show that it glows. A width is at half height, for a Gaussian. It takes one vibration along the line for all those in the cell, and so is narrower than they would give wherever soft and stiff ones both take part. A cross-section is for direct capture by many phonons alone, into one final structure, and is the coefficient over √(3kT/m), with the density-of-states mass. It leaves out capture through excited or hydrogen-like states, other vibrations, Auger capture and light, so a real one can be far larger. The carrier is taken to be in its band, though many oxides trap holes by themselves. A host's atom between the sites, with an empty site beside it, has sometimes just swung aside by about 1 Å, with its bonds whole. A small v is a vacancy.", "notes_with_values_in_HSE06_unless_they_name_another_method": ["In this host HSE06 traps a hole with no defect, about 0.11 eV from its band's edge. So a defect binds one only by as much as its level is deeper than that.", "Some of these results are doubtful; see the notes after them."], "band_gap_eV": {"HSE06": 5.72, "DD-r²SCAN": 6.58, "HISS": 6.58, "r²SCAN": 4.59}, "level_above_valence_band_eV": {"HSE06": 2.02, "DD-r²SCAN": 2.42, "HISS": 2.53, "r²SCAN": 1.2}, "distance_between_the_minima_u½Å": {"HSE06": 4.0, "DD-r²SCAN": 3.93, "HISS": 3.94, "r²SCAN": 3.8}, "longest_move_of_an_atom_Å": {"HSE06": 0.38, "DD-r²SCAN": 0.36, "HISS": 0.37, "r²SCAN": 0.36}, "part_of_each_relaxation_energy_from_ions_beyond_the_cell_eV": 0.28, "states": [{"charge": -1, "net_spin_μB": 1, "structure_in_HSE06": "One O lies between the sites, with 1 O at 1.30 Å and 1 Hf at 2.34 Å. One Zr lies on a 7-fold site of Hf, with 7 O at 2.09 to 2.28 Å. A 7-fold site of Hf is empty, 1.91 Å from the O and 3.48 Å from the Zr. A 3-fold site of O is empty, 1.01 Å from the O and 3.83 Å from the Zr. The two empty sites are 2.04 Å apart. Those two atoms are 2.89 Å apart.", "relaxation_is_a_rough_one_from_an_extended_curve_in": "r²SCAN", "relaxation_energy_eV": {"HSE06": 1.52, "DD-r²SCAN": 1.59, "HISS": 1.73, "r²SCAN": 1.13}, "phonon_energy_meV": {"HSE06": 25, "DD-r²SCAN": 26, "HISS": 27, "r²SCAN": 23}, "Huang_Rhys_factor": {"HSE06": 53.0, "DD-r²SCAN": 54.0, "HISS": 58.0, "r²SCAN": 39.0}}, {"charge": -2, "net_spin_μB": 0, "structure_in_HSE06": "One O lies between the sites, with 1 O at 1.43 Å, 1 Hf at 2.22 Å and 1 Zr at 2.40 Å. One Zr lies on a 7-fold site of Hf, with 8 O at 2.08 to 2.40 Å. A 7-fold site of Hf is empty, 2.15 Å from the O and 3.34 Å from the Zr. A 3-fold site of O is empty, 1.35 Å from the O and 3.64 Å from the Zr. The two empty sites are 2.04 Å apart. Those two atoms are 2.40 Å apart.", "relaxation_energy_eV": {"HSE06": 1.62, "DD-r²SCAN": 1.68, "HISS": 1.73, "r²SCAN": 1.45}, "phonon_energy_meV": {"HSE06": 30, "DD-r²SCAN": 31, "HISS": 31, "r²SCAN": 29}, "Huang_Rhys_factor": {"HSE06": 48.0, "DD-r²SCAN": 49.0, "HISS": 50.0, "r²SCAN": 44.0}}], "electron_capture": {"reaction": "Zr_Hf–v_Hf(-1) + e⁻ → Zr_Hf–v_Hf(-2)", "centre": "repulsive", "energy_released_eV": {"HSE06": 3.7, "DD-r²SCAN": 4.16, "HISS": 4.04, "r²SCAN": 3.39}, "Marcus's_barrier_eV": {"HSE06": 0.72, "DD-r²SCAN": 0.98, "HISS": 0.77, "r²SCAN": 0.85}, "emitted_light_eV": {"HSE06": 2.08, "DD-r²SCAN": 2.48, "HISS": 2.31, "r²SCAN": 1.94}, "its_width_at_0_K_eV": {"HSE06": 0.53, "DD-r²SCAN": 0.55, "HISS": 0.56, "r²SCAN": 0.52}, "absorbed_light_that_frees_the_carrier_eV": {"HSE06": 5.23, "DD-r²SCAN": 5.75, "HISS": 5.77}, "direct_multiphonon_cross_section_at_300_K_cm²": {"HSE06": "under 1e-24", "DD-r²SCAN": "under 1e-24", "HISS": "under 1e-24", "r²SCAN": 1.5e-24}, "in_HSE06": {"coupling_eV_per_u½Å": 0.032, "coupling_taken_at": "Zr_Hf–v_Hf(-2)", "Sommerfeld_factor_at_300_K": 0.009}}, "hole_capture": {"reaction": "Zr_Hf–v_Hf(-2) + h⁺ → Zr_Hf–v_Hf(-1)", "centre": "attractive", "energy_released_eV": {"HSE06": 2.02, "DD-r²SCAN": 2.42, "HISS": 2.53, "r²SCAN": 1.2}, "barrier_rests_on_an_extended_curve_in": "HSE06, DD-r²SCAN, HISS and r²SCAN", "barrier_on_the_curves_eV": {"HSE06": 0.06, "r²SCAN": 0.0}, "Marcus's_barrier_eV": {"HSE06": 0.03, "DD-r²SCAN": 0.09, "HISS": 0.09, "r²SCAN": 0.0}, "emitted_light_eV": {"HSE06": 0.49, "DD-r²SCAN": 0.83, "HISS": 0.8}, "its_width_at_0_K_eV": {"DD-r²SCAN": 0.53, "HISS": 0.58}, "absorbed_light_that_frees_the_carrier_eV": {"HSE06": 3.63, "DD-r²SCAN": 4.1, "HISS": 4.27, "r²SCAN": 2.65}, "doubts_on_the_cross_section": "With the coupling at Zr_Hf–v_Hf(-2) instead, HSE06 gives 7.1e-15 cm². A value over 1.4e-14 cm² passes what s-wave scattering allows at 300 K, so it only shows that the capture is very fast.", "direct_multiphonon_cross_section_at_300_K_cm²": {"HSE06": 1.5e-13, "DD-r²SCAN": 1.4e-14, "HISS": 3e-14, "r²SCAN": 6.9e-13}, "its_range_among_the_hybrids_in_decades": 1.0, "in_HSE06": {"coupling_eV_per_u½Å": 0.02, "coupling_taken_at": "Zr_Hf–v_Hf(-1)", "Sommerfeld_factor_at_300_K": 30.0, "coefficient_at_300_K_cm³_per_s": 9.8e-07, "cross_section_cm²": {"150 K": 2e-13, "450 K": 1.3e-13}, "its_activation_energy_near_300_K_eV": -0.01}}, "agreement_between_methods": {"the_level_lies": {"in the gap's lower half": "HSE06, DD-r²SCAN, HISS and r²SCAN"}, "the_lower_barrier_on_the_curves_is": {"the hole's": "HSE06, DD-r²SCAN, HISS and r²SCAN"}, "the_electron's_capture_is": {"inverted": "HSE06, DD-r²SCAN, HISS and r²SCAN"}, "the_hole's_capture_is": {"inverted": "HSE06, DD-r²SCAN, HISS and r²SCAN"}, "range_of_λ_among_the_hybrids_as_percent_of_its_mean": 10}, "atoms_in_HSE06": {"orbital_that_takes_the_carrier": "By Löwdin's projections at x = 0.5 and one k-point, which can make like atoms differ, it has 46% on O1 (mostly p) and 36% on O2 (mostly p), and 1% on the half of the atoms that is furthest from the defect.", "bonds_and_near_distances_that_change_most_Å_from_-1_to_-2": ["O1–Zr1 2.893 → 2.403", "O10–O1 4.069 → 4.380", "O12–O1 2.983 → 3.256", "O1–O9 2.852 → 3.066", "O2–Zr1 2.281 → 2.082", "Hf3–O2 2.294 → 2.099", "O6–Zr1 2.121 → 2.274", "O2–O1 1.298 → 1.427", "Hf1–O1 2.345 → 2.223"], "shortest_distances_between_a_vacancy's_neighbours_Å": ["O–O 1.30 → 1.43 (2.79 in the perfect crystal)", "O–O 2.59 → 2.61 (2.57 in the perfect crystal)", "O–O 2.72 → 2.80 (2.53 in the perfect crystal)", "O–O 2.80 → 2.80 (2.57 in the perfect crystal)", "O–O 2.89 → 2.86 (3.25 in the perfect crystal)", "O–O 2.87 → 2.88 (2.65 in the perfect crystal)"], "columns": "atom | place at x = 0, in Å from the defect's middle | move to x = 1, in Å | moments at x = 0 and 1, in μB | Bader charges likewise", "nearest_atoms": ["O1 | 0.61 0.26 -0.26 | 0.00 0.21 0.32 | 0.49 0.00 | -0.36 -0.70", "Zr1 | -0.97 0.89 2.07 | 0.14 -0.04 -0.14 | 0.01 0.00 | 2.71 2.72", "O2 | 0.58 -0.30 0.91 | -0.02 -0.17 0.23 | 0.41 0.00 | -0.45 -0.73", "O3 | -2.11 -0.09 0.62 | -0.04 0.00 -0.05 | 0.00 0.00 | -1.35 -1.35", "O4 | 0.84 1.93 2.34 | 0.03 0.06 0.02 | 0.01 0.00 | -1.35 -1.35", "O5 | -1.47 2.38 0.64 | 0.00 0.02 -0.02 | 0.00 0.00 | -1.40 -1.40", "O6 | -1.93 2.37 3.26 | 0.02 0.01 -0.02 | 0.00 0.00 | -1.40 -1.41", "O7 | -0.03 0.00 3.76 | -0.01 0.06 0.06 | 0.00 0.00 | -1.37 -1.36", "O8 | -2.44 -0.29 3.13 | 0.04 0.00 -0.04 | 0.00 0.00 | -1.40 -1.41", "Hf1 | 2.61 1.30 -0.92 | -0.12 -0.04 0.08 | 0.01 0.00 | 2.74 2.75", "O9 | 1.46 -2.47 -0.20 | 0.04 0.01 -0.06 | 0.01 0.00 | -1.27 -1.27", "Hf2 | -0.09 0.86 -3.27 | 0.00 -0.01 0.00 | 0.00 0.00 | 2.73 2.73", "O10 | -1.15 -2.92 -2.09 | 0.00 0.00 -0.01 | 0.00 0.00 | -1.33 -1.34", "O11 | 1.68 1.80 -2.72 | -0.02 -0.03 0.02 | 0.00 0.00 | -1.38 -1.39", "O12 | -1.53 -0.16 -2.29 | -0.01 0.00 -0.01 | 0.01 0.00 | -1.35 -1.36", "O13 | 1.34 2.77 -0.27 | 0.04 0.13 -0.05 | 0.03 0.00 | -1.35 -1.35", "Hf3 | 2.14 -1.86 1.54 | -0.05 0.01 -0.02 | 0.01 0.00 | 2.73 2.74"]}, "curves_in_HSE06": {"columns": "x | Q in u½Å | the cell's energy in eV above its own minimum, of Zr_Hf–v_Hf(-1) | of Zr_Hf–v_Hf(-2). Brackets mark a point that the curve leaves out, as one charge's electrons are changing their state there or before it, and a dash one that wasn't obtained.", "points": ["-1.57 | -6.27 | 2.615 | (5.943)", "-1.14 | -4.57 | 1.397 | 4.463", "-0.73 | -2.92 | 0.586 | 3.233", "-0.34 | -1.35 | 0.130 | 2.166", "0.00 | 0.00 | 0.000 | 1.335", "0.25 | 1.00 | 0.076 | 0.804", "0.50 | 2.00 | 0.309 | 0.381", "0.75 | 3.00 | 0.703 | 0.101", "1.00 | 4.00 | 1.238 | 0.000", "1.30 | 5.19 | (1.804) | 0.164", "1.56 | 6.24 | – | 0.624", "1.82 | 7.28 | – | 1.428", "2.08 | 8.30 | – | 2.633"]}, "host_crystal": {"primitive_cell_Å": ["5.1136 0.0000 -0.0068", "0.0000 5.1816 0.0000", "-0.8647 0.0000 5.2237"], "supercell_matrix": [[-1, 2, -1], [1, 2, 1], [2, -1, -1]], "nearest_image_Å": 12.4, "means_over_directions_in_r²SCAN": {"optical_permittivity": 4.55, "static_permittivity": 17.6, "mean_longitudinal_optical_phonon_meV": 83}, "masses_of_one_band_and_valley_in_HSE06": {"electron": {"density_of_states": 1.6, "harmonic_mean": 1.3}, "hole": {"density_of_states": 3.1, "harmonic_mean": 2.7}}}, "notes_on_the_results": {"notes_with_values_in_HSE06_unless_they_name_another_method": ["This Zr_Hf–v_Hf(-1) lies 0.17 eV above the lowest that was found at that charge, and so is metastable. The level between the two charges' lowest states is at 2.18 eV from the valence band's edge.", "Zr_Hf–v_Hf(-2) is never the lowest charge (a negative U), by at least 0.11 eV: -1 and -4 are equal at 2.08 eV from the valence band's edge."]}, "run_times": ["HSE06 relaxation and search for lower electronic states in our DFT code, 4 runs (143 atoms): 34 to 39 s each on one H100.", "HSE06 in our DFT code: both charges' relaxations, the points of both curves, and the searches for lower electronic states (143 atoms): 222 s on one H100.", "HSE06 relaxation of the perfect supercell, and band edges in the primitive cell, in our DFT code (144 atoms): 19 s on one H200.", "HSE06 electron–phonon couplings with the band edges in our DFT code (143 atoms): 161 s on one H100.", "DD-r²SCAN in our DFT code: both charges' relaxations, the points of both curves, and the searches for lower electronic states (143 atoms): 270 s on one H100.", "DD-r²SCAN relaxation of the perfect supercell, and band edges in the primitive cell, in our DFT code (144 atoms): 17 s on one H200.", "HISS in our DFT code: both charges' relaxations, the points of both curves, and the searches for lower electronic states (143 atoms): 281 s on one H100.", "HISS relaxation of the perfect supercell, and band edges in the primitive cell, in our DFT code (144 atoms): 49 s on one H200.", "r²SCAN in our DFT code: both charges' relaxations, the points of both curves, and the searches for lower electronic states (143 atoms): 1,443 s on 32 vCPUs (AMD EPYC 9755).", "r²SCAN relaxation of the perfect supercell, and band edges in the primitive cell, in our DFT code (144 atoms): 20 s on 32 vCPUs (AMD EPYC)."]}